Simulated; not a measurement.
{"formula": "Pb2MgTeO6", "space_group": "R-3", "property": "refractive index and optical absorption", "method": {"name": "r²SCAN with spin–orbit coupling, by independent particles, with the shift that would give HSE06's gap without the coupling, and without excitons, local fields or phonons", "program": "dft", "known_error": "In our tests it missed 15 measured gaps of compounds of Tl, Pb or Bi by 0.4 eV on average, mostly too low, and eight refractive indices were 4% too high."}, "notes": ["Each transition is smeared by 0.1 eV, which limits how well an onset is placed.", "The remaining notes are on the crystal's structure and ground state.", "The gap in r²SCAN is typically 20 to 30% too narrow, by our tests."], "structure": {"cell": {"a": 5.668, "c": 13.778}, "sites": [["Pb", "6c", 0, 0, 0.2516], ["Mg", "3a", 0, 0, 0], ["Te", "3b", 0, 0, 0.5], ["O", "18f", 0.0158, 0.4714, 0.2475]], "relaxed_in": "r²SCAN", "starting_structure": "a calculated one from the Alexandria database"}, "values": {"refractive_index_at_long_wavelengths": 2.26, "electronic_permittivity": 5.1, "refractive_index_at_589_nm": 2.34, "birefringence_at_long_wavelengths": 0.0, "birefringence_at_589_nm": 0.001, "abbe_number": 21, "onset_of_direct_absorption_at_1_per_μm_eV": 4.09, "onset_above_band_gap_eV": 0.08, "onset_of_direct_absorption_at_10_per_μm_eV": 4.37, "direct_absorption_at_589_nm_per_μm": 0, "efficiency_of_an_ideal_solar_cell_0.5_μm_thick_by_direct_absorption_percent": 0.0}, "ground_state": {"method": "r²SCAN", "program": "dft", "energy_above_hull_meV_per_atom": 2, "magnetic_order": "none"}, "notes_on_the_results": {"notes": ["Every transition is moved up by 0.76 eV, which without the coupling would make the least direct gap 4.35 eV, as in HSE06. The coupling narrows r²SCAN's least direct gap by 0.26 eV, to 3.32 eV, which the shift makes 4.09 eV. It narrows r²SCAN's band gap by 0.01 eV, and the same change turns the 4.02 eV in HSE06 into 4.01 eV.", "Up to 11 eV, the mean ε₂, smoothed by 0.1 eV, has peaks of 8.4 at 6.0 eV and 5.9 at 7.9 eV.", "Without the coupling, by the same functional and shift, absorption would reach 1 per μm at 4.44 eV, which is 0.42 eV above its band gap of 4.02 eV; the index at 589 nm would be 2.27; the Abbe number would be 26.3; a film's efficiency would be 0.0%.", "The onsets share the error of HSE06's gap. In our tests on crystals other than halides to which it gave 4 to 6 eV, HSE06 missed 14 measured band gaps by 0.4 eV on average, nearly always too narrow, and 28 edges of absorption by as much, either way."]}, "run_times": {"this_property": ["r²SCAN single point (10 atoms, 7×7×7 k-mesh): 13 s on 4 vCPUs (Intel Xeon).", "HSE06 single point with band energies (10 atoms, 50 k-points, bands at 2 k-points): 22 s on 16 vCPUs (Intel Xeon).", "r²SCAN+SOC single point with band energies (10 atoms, 4×4×4 k-mesh, with a search for the band edges over many further k-points): 6 s on 16 vCPUs (Intel Xeon).", "r²SCAN+SOC single point with independent-particle optics (10 atoms, 98 k-points, 6,272-point k-mesh for the optics, 148 bands): 10 min on 16 vCPUs (Intel Xeon).", "r²SCAN single point with independent-particle optics (10 atoms, 98 k-points, 6,272-point k-mesh for the optics, 74 bands): 62 s on 16 vCPUs (Intel Xeon).", "r²SCAN single point with independent-particle optics (10 atoms, 5×5×5 k-mesh, 74 bands, k·p interpolation between the k-points): 52 s on 4 vCPUs (Intel Xeon).", "Together these used 3.2 vCPU-hours."]}}